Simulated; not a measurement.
{"formula": "Fe7C3", "space_group": "Pnma", "property": "cell", "units": {"volume": "Å³ per atom", "a": "Å", "b": "Å", "c": "Å"}, "notes": ["A calculated cell leaves out zero-point and thermal expansion, unless its method names them.", "The starting structure is a calculated one from the Materials Project, with 40 atoms in the primitive cell.", "Each ground state has the lowest of a few collinear magnetic orders, which needn't be the real crystal's.", "A method without structure_from relaxed the crystal itself. Its time sums all of its runs on this crystal, with any search of magnetic orders. A method with structure_from starts from that ground state, whose runs its time leaves out, and so does one with relaxed_again_from, which then relaxes the crystal by its own method. Runs on elements and free atoms, which many crystals share, are mostly left out too. Machines differ, so like runs' times can differ severalfold. K-points are counted before symmetry."], "caution": "Some of these results are doubtful; see the notes after them.", "calculated": {"the local density approximation": [{"method": "LDA", "program": "our DFT code", "values": {"volume": 8.32, "a": 4.393, "b": 6.653, "c": 11.385}, "magnetic_order": "ferromagnetic", "vCPU_hours": 44, "longest_run": "Our DFT code, LDA single point (80 atoms, 48 k-points, spin-polarised, light settings): 15 min on 32 vCPUs (AMD EPYC)"}], "GGAs": [{"method": "AM05", "program": "VASP 6.6.1", "values": {"volume": 8.63, "a": 4.435, "b": 6.741, "c": 11.549}, "magnetic_order": "ferromagnetic, undecided"}, {"method": "BLYP", "program": "our DFT code", "values": {"volume": 9.53, "a": 4.618, "b": 6.953, "c": 11.871}, "magnetic_order": "ferromagnetic", "vCPU_hours": 485, "longest_run": "Our DFT code, BLYP relaxation (80 atoms, 48 k-points, spin-polarised, 13 steps): 10 h on 32 vCPUs (AMD EPYC)"}, {"method": "PBE", "program": "our DFT code", "values": {"volume": 9.06, "a": 4.514, "b": 6.849, "c": 11.719}, "magnetic_order": "ferromagnetic", "vCPU_hours": 111, "longest_run": "Our DFT code, PBE single point (80 atoms, 48 k-points, spin-polarised, light settings): 44 min on 32 vCPUs (AMD EPYC)"}, {"method": "PBEsol", "program": "our DFT code", "values": {"volume": 8.68, "a": 4.449, "b": 6.754, "c": 11.561}, "magnetic_order": "ferromagnetic", "vCPU_hours": 95, "longest_run": "Our DFT code, PBEsol single point (80 atoms, 48 k-points, spin-polarised, light settings): 37 min on 32 vCPUs (Intel Xeon)"}, {"method": "revPBE", "program": "our DFT code", "values": {"volume": 9.23, "a": 4.541, "b": 6.892, "c": 11.795}, "magnetic_order": "ferromagnetic", "vCPU_hours": 106, "longest_run": "Our DFT code, revPBE single point (40 atoms, 108 k-points, spin-polarised, light settings): 19 min on 32 vCPUs (Intel Xeon)"}, {"method": "RPBE", "program": "our DFT code", "values": {"volume": 9.3, "a": 4.552, "b": 6.909, "c": 11.825}, "magnetic_order": "ferromagnetic", "vCPU_hours": 159, "longest_run": "Our DFT code, RPBE relaxation (40 atoms, 96 k-points, spin-polarised, 13 steps): 1.9 h on 32 vCPUs (Intel Xeon)"}, {"method": "PBEsol, at 300 K with vibrations, on the crystal relaxed again in that", "program": "Our DFT code; the learned potential PET-OMat", "relaxed_again_from": "r²SCAN", "calculation": "quasi-harmonic phonons", "magnetic_order_of_its_ground_state": "ferromagnetic", "notes": ["Learned potentials only chose its wavevectors and screened its stability."], "values": {"volume": 8.78}, "details": {"volume": "and 8.68 without them"}, "vCPU_hours": 92, "longest_run": "Our DFT code, PBEsol single point (80 atoms, 48 k-points, spin-polarised): 7.3 min on 16 vCPUs (AMD EPYC)"}], "GGAs with dispersion forces": [{"method": "BEEF-vdW", "program": "VASP 6.6.1", "values": {"volume": 9.2, "a": 4.527, "b": 6.889, "c": 11.8}, "magnetic_order": "ferromagnetic"}, {"method": "optB86b-vdW", "program": "VASP 6.6.1", "values": {"volume": 8.89, "a": 4.485, "b": 6.806, "c": 11.646}, "magnetic_order": "ferromagnetic"}, {"method": "optB88-vdW", "program": "VASP 6.6.1", "values": {"volume": 9.05, "a": 4.522, "b": 6.843, "c": 11.701}, "magnetic_order": "ferromagnetic, undecided"}, {"method": "PBE+D3", "program": "our DFT code", "values": {"volume": 8.84, "a": 4.472, "b": 6.795, "c": 11.634}, "magnetic_order": "ferromagnetic", "vCPU_hours": 150, "longest_run": "Our DFT code, PBE+D3 relaxation (40 atoms, 126 k-points, spin-polarised, 14 steps): 83 min on 32 vCPUs (AMD EPYC)"}, {"method": "rev-vdW-DF2", "program": "VASP 6.6.1", "values": {"volume": 8.91, "a": 4.49, "b": 6.81, "c": 11.651}, "magnetic_order": "ferromagnetic"}, {"method": "revPBE+D3", "program": "our DFT code", "values": {"volume": 8.79, "a": 4.458, "b": 6.786, "c": 11.624}, "magnetic_order": "ferromagnetic", "vCPU_hours": 118, "longest_run": "Our DFT code, revPBE+D3 single point (80 atoms, 48 k-points, spin-polarised, light settings): 29 min on 32 vCPUs (AMD EPYC)"}, {"method": "rVV10", "program": "VASP 6.6.1", "values": {"volume": 9.2, "a": 4.537, "b": 6.884, "c": 11.784}, "magnetic_order": "ferromagnetic, undecided"}, {"method": "vdW-DF-cx", "program": "VASP 6.6.1", "values": {"volume": 8.79, "a": 4.465, "b": 6.783, "c": 11.611}, "magnetic_order": "ferromagnetic, undecided"}, {"method": "vdW-DF2", "program": "VASP 6.6.1", "values": {"volume": 9.76, "a": 4.647, "b": 7.011, "c": 11.978}, "magnetic_order": "ferromagnetic"}, {"method": "vdW-DF3-opt2", "program": "VASP 6.6.1", "values": {"volume": 8.87, "a": 4.484, "b": 6.801, "c": 11.636}, "magnetic_order": "ferromagnetic, undecided"}], "meta-GGAs": [{"method": "LAK", "program": "VASP 6.6.1", "values": {"volume": 9.65, "a": 4.526, "b": 7.01, "c": 12.163}, "magnetic_order": "ferromagnetic"}, {"method": "MS2", "program": "VASP 6.6.1", "notes": ["In our tests on magnetic metals, MS2's runs in VASP on one structure settled in states up to 0.17 eV per atom apart."], "values": {"volume": 8.94, "a": 4.49, "b": 6.817, "c": 11.685}, "magnetic_order": "ferromagnetic, undecided"}, {"method": "OFR2", "program": "VASP 6.6.1", "values": {"volume": 8.91, "a": 4.495, "b": 6.803, "c": 11.662}, "magnetic_order": "ferromagnetic"}, {"method": "r²SCAN", "program": "our DFT code", "values": {"volume": 9.12, "a": 4.502, "b": 6.856, "c": 11.815}, "magnetic_order": "ferromagnetic", "vCPU_hours": 18, "longest_run": "Our DFT code, r²SCAN single point with band energies (40 atoms, 240 k-points, bands at 130 k-points, spin-polarised): 8.1 min on 16 vCPUs (AMD EPYC)"}, {"method": "r²SCAN", "program": "VASP 6.6.1", "values": {"volume": 9.1, "a": 4.499, "b": 6.854, "c": 11.805}, "magnetic_order": "ferromagnetic"}, {"method": "r²SCAN+D3", "program": "our DFT code", "values": {"volume": 9.02, "a": 4.484, "b": 6.834, "c": 11.773}, "magnetic_order": "ferromagnetic", "vCPU_hours": 19, "longest_run": "Our DFT code, r²SCAN+D3 single point with band energies (40 atoms, 240 k-points, bands at 130 k-points, spin-polarised): 5.2 min on 16 vCPUs (AMD EPYC)"}, {"method": "r²SCAN+D4", "program": "our DFT code", "values": {"volume": 9.05, "a": 4.489, "b": 6.841, "c": 11.788}, "magnetic_order": "ferromagnetic", "vCPU_hours": 34, "longest_run": "Our DFT code, r²SCAN+D4 relaxation (40 atoms, 112 k-points, spin-polarised, 8 steps): 36 min on 32 vCPUs (AMD EPYC)"}, {"method": "r²SCAN+rVV10", "program": "our DFT code", "values": {"volume": 9.04, "a": 4.487, "b": 6.839, "c": 11.786}, "magnetic_order": "ferromagnetic", "vCPU_hours": 43, "longest_run": "Our DFT code, r²SCAN+rVV10 relaxation (40 atoms, 112 k-points, spin-polarised, 9 steps): 50 min on 32 vCPUs (AMD EPYC)"}, {"method": "r²SCAN, at 300 K with vibrations", "program": "Our DFT code; the learned potential PET-OMat", "structure_from": "r²SCAN", "calculation": "quasi-harmonic phonons", "magnetic_order_of_its_ground_state": "ferromagnetic", "notes": ["Learned potentials only chose its wavevectors and screened its stability."], "values": {"volume": 9.24}, "details": {"volume": "and 9.12 without them"}, "vCPU_hours": 90, "longest_run": "Our DFT code, r²SCAN single point (80 atoms, 40 k-points, spin-polarised): 16 min on 16 vCPUs (AMD EPYC)"}], "hybrid functionals": [{"method": "B3LYP", "program": "our DFT code", "caution": "Some of these results are doubtful; see the notes after them.", "values": {"volume": 10.24, "a": 4.857, "b": 6.696, "c": 12.594}, "magnetic_order": "antiferromagnetic", "vCPU_hours": 411, "longest_run": "Our DFT code, B3LYP relaxation (40 atoms, 30 k-points, spin-polarised, 22 steps): 6.5 h on 32 vCPUs (AMD EPYC)"}, {"method": "HSE06", "program": "our DFT code", "caution": "Some of these results are doubtful; see the notes after them.", "values": {"volume": 9.99, "a": 4.782, "b": 6.675, "c": 12.521}, "magnetic_order": "antiferromagnetic, undecided", "vCPU_hours": 315, "longest_run": "Our DFT code, HSE06 relaxation (40 atoms, 30 k-points, spin-polarised, 25 steps): 5.4 h on 32 vCPUs (Intel Xeon)"}, {"method": "HSE06+D3", "program": "our DFT code", "values": {"volume": 9.62, "a": 4.692, "b": 6.905, "c": 11.882}, "magnetic_order": "antiferromagnetic", "vCPU_hours": 208, "longest_run": "Our DFT code, HSE06+D3 relaxation (40 atoms, 30 k-points, spin-polarised, 12 steps): 1.9 h on 32 vCPUs (Intel Xeon)"}, {"method": "HSEsol", "program": "our DFT code", "values": {"volume": 9.24, "a": 4.249, "b": 7.071, "c": 12.306}, "magnetic_order": "ferromagnetic, undecided", "vCPU_hours": 117, "longest_run": "Our DFT code, HSEsol relaxation (40 atoms, 30 k-points, spin-polarised, 16 steps): 87 min on 32 vCPUs (AMD EPYC)"}, {"method": "PBE0", "program": "our DFT code", "caution": "Some of these results are doubtful; see the notes after them.", "values": {"volume": 9.94, "a": 4.753, "b": 6.669, "c": 12.544}, "magnetic_order": "antiferromagnetic, undecided", "vCPU_hours": 1167, "longest_run": "Our DFT code, PBE0 relaxation (40 atoms, 30 k-points, spin-polarised, 25 steps): 8.8 h on 32 vCPUs (Intel Xeon)"}, {"method": "r²SCAN0", "program": "our DFT code", "caution": "Some of these results are doubtful; see the notes after them.", "values": {"volume": 10.37, "a": 4.669, "b": 7.065, "c": 12.579}, "magnetic_order": "antiferromagnetic", "vCPU_hours": 487, "longest_run": "Our DFT code, r²SCAN0 relaxation (40 atoms, 30 k-points, spin-polarised, 22 steps): 6.6 h on 32 vCPUs (AMD EPYC)"}, {"method": "r²SCANh", "program": "our DFT code", "values": {"volume": 9.27, "a": 4.481, "b": 6.91, "c": 11.978}, "magnetic_order": "ferromagnetic", "vCPU_hours": 125, "longest_run": "Our DFT code, r²SCANh relaxation (40 atoms, 30 k-points, spin-polarised, 13 steps): 90 min on 32 vCPUs (AMD EPYC)"}]}, "without_a_value": [{"methods": ["SCAN in VASP"], "why": "Our set-up doesn't run it."}, {"methods": ["PBE+U in our DFT code"], "why": "Our set-up doesn't run it: PBE+U's Hubbard U and elements' energies were fitted to oxides, and don't hold in an alloy."}, {"methods": ["revTPSS in VASP"], "why": "It gave no result. It was stopped before it finished."}, {"methods": ["AFQMC on the volume, on r²SCAN in our DFT code"], "why": "Our set-up doesn't run it: As it's set up here, AFQMC walks closed shells at one k-point, so it takes only an insulator without moments, and this crystal isn't one."}], "notes_on_the_results": {"notes_on_several_methods": [{"methods": ["B3LYP", "HSE06", "PBE0", "r²SCAN0"], "note": "Its relaxation moved far from the starting structure, so its bonding may differ from the real crystal's."}]}}